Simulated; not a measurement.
{"formula": "CaAg4Au8", "space_group": "I4/mmm", "property": "relaxed structure and formation energy", "method": {"name": "r²SCAN", "program": "our DFT code", "known_error": "On alloys and other crystals with few anions or none in our tests, it missed measured formation enthalpies by 0.05 eV per atom and volumes by 1.5% on average. Its competing phases and elements may have used any of our builds. Put on one zero, their energies agreed within 0.13 meV per atom in nine of ten, but about one magnetic run in fifty ended in another state."}, "notes": ["A learned potential took the relaxation's first steps, and DFT finished it. No distortion of lower symmetry was looked for, except any that an order of spins or orbitals brings, so the crystal may be unstable against one.", "The values with spin–orbit coupling rest on a further run, with no atom moved. All the others leave it out. In our tests on six compounds, our DFT code and VASP differed by 0.01 eV per atom on average in the coupling's effect on the formation energy.", "The hull is built from a list of measured and predicted phases of these elements, in the same method. Most of those were relaxed by a learned potential and then loosely by DFT, which in a few left the potential's cell as it was.", "In our tests the cohesive energies of 22 transition metals missed by 0.4 eV per atom on average, and a compound carries its elements' errors in proportion.", "The states at the Fermi level are averaged over about 0.1 eV.", "A label such as Au1 counts that element's sites, in the structure's order.", "The formation energy is relative to fcc Ca, fcc Ag and fcc Au.", "Our list of phases has no other structure of this formula, so none was compared."], "values": {"formation_energy_eV_per_atom": -0.178, "energy_above_hull_meV_per_atom": 71, "cohesive_energy_eV_per_atom": 3.33, "band_gap_eV": 0.0, "states_at_fermi_level_per_eV_per_atom": 0.24, "unenhanced_sommerfeld_coefficient_mJ_per_K2_per_mol_of_atoms": 0.57, "density_g_per_cm3": 13.75, "volume_Å3_per_atom": 19.01, "magnetic_order": "none", "formation_energy_with_spin_orbit_eV_per_atom": -0.167, "band_gap_with_spin_orbit_eV": 0.0, "states_at_fermi_level_with_spin_orbit_per_eV_per_atom": 0.25, "dimensions_of_bonding": 3, "is_polar": false, "nearest_neighbours_Å": {"Ag–Au": 2.75, "Ca–Au": 3.24}, "neighbours": {"Ca": "12 Au (4 at 3.24 and 8 at 3.46 Å) and 8 Ag at 3.60 Å", "Ag": "8 Au (4 at 2.75 and 4 at 2.88 Å), 2 Ag at 2.80 Å and 2 Ca at 3.60 Å [icosahedron]", "Au1": "4 Ag at 2.88 Å, 9 Au (5 at 2.91 to 3.05 and 4 at 3.47 Å) and 1 Ca at 3.24 Å", "Au2": "4 Ag at 2.75 Å, 6 Au (2 at 2.87, 2 at 3.04 and 2 at 3.05 Å) and 2 Ca at 3.46 Å [distorted icosahedron]"}, "lowest_mixture_of_other_formulas": [{"formula": "AgAu", "space_group": "P4/mmm", "share_of_atoms": 0.615, "formation_energy_eV_per_atom": -0.079, "structure_is_by_analogy": true}, {"formula": "Ca2Au7", "space_group": "Cmcm", "share_of_atoms": 0.277, "formation_energy_eV_per_atom": -0.571, "structure_is_by_analogy": true}, {"formula": "CaAu6", "space_group": "C2/c", "share_of_atoms": 0.108, "formation_energy_eV_per_atom": -0.388, "structure_is_from": "OQMD"}], "energy_above_that_mixture_meV_per_atom": 71}, "structure": {"cell": {"a": 9.396, "c": 5.6}, "sites": [["Ca", "2a", 0, 0, 0], ["Ag", "8f", 0.25, 0.25, 0.25], ["Au", "8i", 0.3453, 0, 0], ["Au", "8j", 0.2842, 0.5, 0]], "relaxed_in": "r²SCAN", "before_relaxation": {"source": "a calculated one from the Alexandria database", "space_group": "I4/mmm", "cell": {"a": 9.541, "c": 5.589}, "sites": [["Ca", "2a", 0, 0, 0], ["Ag", "8f", 0.25, 0.25, 0.25], ["Au", "8i", 0.3474, 0, 0], ["Au", "8j", 0.2852, 0.5, 0]]}}, "notes_on_the_results": {"notes": ["No lower state came from starting with parallel spins."]}, "run_times": {"relaxation_and_ground_state": ["The learned potential PET-MAD, first guess at the structure, which DFT may not use (13 atoms): 13 s on 4 vCPUs (AMD EPYC).", "Our DFT code, r²SCAN single point, 5 runs (13 atoms): from 17 s (45 k-points, spin-polarised) to 46 s (160 k-points, spin-polarised, light settings) on 4 vCPUs (Intel Xeon), summing to 2.8 min.", "Our DFT code, r²SCAN relaxation (13 atoms, 160 k-points, 4 steps): 12 s on 16 vCPUs (Intel Xeon).", "Our DFT code, r²SCAN single point with band energies (13 atoms, 180 k-points, bands at 94 k-points): 19 s on 16 vCPUs (Intel Xeon).", "Our DFT code, r²SCAN single point with density of states (13 atoms, 81 k-points, 648-point k-mesh for the density of states): 35 s on 4 vCPUs (Intel Xeon).", "Our DFT code, r²SCAN+SOC single point with density of states (13 atoms, 81 k-points, 648-point k-mesh for the density of states): 56 s on 16 vCPUs (Intel Xeon).", "Together these used 37 vCPU-minutes."]}}